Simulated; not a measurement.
{"material": "amorphous Pr₀.₆Al₀.₄O₁.₅ on GaN", "family": "amorphous insulators on GaN and silicon carbide", "design": {"channel": "GaN", "host": "Pr", "guest": "Al", "share": 0.4, "nitrogen": 0}, "what": "one periodic stack of amorphous Pr₀.₆Al₀.₄O₁.₅ and GaN(0001), with two interfaces", "formula": "Al17Ga120Pr25H18N120O72", "method": "Quenched from the melt with the learned potential PET-MAD, and partly relaxed in r²SCAN (our DFT code) with the channel's inner planes held. The barriers use this stack's line-up, HSE06 edges for the channel, and dielectric-dependent PBE0 edges for the vibrating glass. The channel is two mirrored halves, whose backs are capped with hydrogen and face each other across a gap.", "check_against_measurements": {"summary": "Barriers for holes were compared with 18 photoemission values from three groups, mostly of simple oxides on GaN. A change of insulator within one group's values was 0.63 eV off, against 1.03 eV for predicting no change, but among the metal oxides alone it was hardly better than predicting no change. Barriers for electrons failed the same check (1.6 eV off, no better than no change), and oxynitrides, the interface's own dipole and the other properties are unchecked.", "properties": {"barrier for holes": {"bar": "missed, with an error in a change of 0.63 eV, where 0.5 was allowed and predicting no change gives 1.03", "least_change_taken_as_resolved": "0.65 eV"}}, "failed": {"barrier for electrons": "an error in a change of 1.63 eV, against a bar of 0.50 and 1.60 for predicting no change"}}, "known_limit": "Against 12 measured cases on GaN and SiC, ten of this method's conduction edges were within about 0.8 eV, as often high as low. MgO's was about 3 eV too low, and that of an oxide of Al and Ti 1.5 eV too high. So a change in the barrier for electrons between insulators was no better than predicting none. Where our DFT code holds a lanthanide's 4f shell in the core, it uses pslibrary's PAW files with an added f projector. That projector was set by agreement with VASP, so a repeat in VASP isn't wholly independent.", "caveats": ["The learned potential treated Pr as La. DFT has Pr with its 4f shell in the core, so the edges leave out any 4f levels.", "By our own rule, a cell is partly crystallised if its cations' strongest Bragg peak is over half a perfect crystal's. Glassy ones have 0.15 to 0.4 of it, and some lie between.", "The hybrid's gaps of these glasses can miss those of real films by about 2 eV either way. Silica's is 9.9 eV against a measured 8.9 (Afanas'ev and Stesmans, 2000), and MgO's barriers on GaN are 2.3 eV for holes and 0.1 for electrons, against a measured 1.2 and 2.8 (Supardan and colleagues, 2019)."], "quench_ps": 13.8, "partly_crystallised": false, "strongest_bragg_peak_of_the_cations": 0.249, "barriers_ev": {"electrons": 2.325, "holes": 0.272}, "r2scan_gap_at_one_k_point_ev": 1.862, "largest_force_left_ev_angstrom": 0.061, "structure_from_learned_potential": {"lattice_angstrom": [[9.567, 5.524, 0.0], [-9.567, 5.524, 0.0], [0.0, 0.0, 46.492]], "sites_fractional": [["Ga", 0.9944, 0.4916, 0.6058], ["Ga", 0.1619, 0.8314, 0.5963], ["Ga", 0.9994, 0.0041, 0.6041], ["Ga", 0.1669, 0.334, 0.5931], ["Ga", 0.3306, 0.6645, 0.6052], ["Ga", 0.3315, 0.1675, 0.6044], ["Ga", 0.4973, 0.4987, 0.604], ["Ga", 0.6686, 0.8279, 0.6027], ["Ga", 0.4871, 0.9903, 0.6045], ["Ga", 0.6609, 0.3293, 0.6047], ["Ga", 0.8382, 0.6588, 0.6043], ["Ga", 0.8268, 0.1607, 0.6028], ["N", 0.1619, 0.6625, 0.5909], ["N", 0.3281, 0.0001, 0.589], ["N", 0.1659, 0.1656, 0.5886], ["N", 0.3343, 0.5021, 0.5886], ["N", 0.498, 0.8278, 0.5902], ["N", 0.496, 0.3321, 0.59], ["N", 0.6689, 0.6596, 0.5903], ["N", 0.8329, 0.9975, 0.589], ["N", 0.6576, 0.1601, 0.5909], ["N", 0.831, 0.491, 0.5896], ["N", 0.997, 0.8357, 0.5894], ["N", 0.9963, 0.3283, 0.5885], ["Ga", 0.166, 0.664, 0.5475], ["Ga", 0.3348, 0.0017, 0.5468], ["Ga", 0.1667, 0.1638, 0.5463], ["Ga", 0.3366, 0.503, 0.5463], ["Ga", 0.5003, 0.8331, 0.5481], ["Ga", 0.5002, 0.3336, 0.548], ["Ga", 0.6673, 0.6656, 0.548], ["Ga", 0.8333, 0.9997, 0.5474], ["Ga", 0.6651, 0.1662, 0.5483], ["Ga", 0.8326, 0.4985, 0.548], ["Ga", 0.9976, 0.8334, 0.5469], ["Ga", 0.9968, 0.3327, 0.5464], ["N", 0.0, 0.5, 0.5339], ["N", 0.1667, 0.8333, 0.5339], ["N", 0.0, 0.0, 0.5339], ["N", 0.1667, 0.3333, 0.5339], ["N", 0.3333, 0.6667, 0.5339], ["N", 0.3333, 0.1667, 0.5339], ["N", 0.5, 0.5, 0.5339], ["N", 0.6667, 0.8333, 0.5339], ["N", 0.5, 0.0, 0.5339], ["N", 0.6667, 0.3333, 0.5339], ["N", 0.8333, 0.6667, 0.5339], ["N", 0.8333, 0.1667, 0.5339], ["Ga", 0.0, 0.5, 0.4918], ["Ga", 0.1667, 0.8333, 0.4918], ["Ga", 0.0, 0.0, 0.4918], ["Ga", 0.1667, 0.3333, 0.4918], ["Ga", 0.3333, 0.6667, 0.4918], ["Ga", 0.3333, 0.1667, 0.4918], ["Ga", 0.5, 0.5, 0.4918], ["Ga", 0.6667, 0.8333, 0.4918], ["Ga", 0.5, 0.0, 0.4918], ["Ga", 0.6667, 0.3333, 0.4918], ["Ga", 0.8333, 0.6667, 0.4918], ["Ga", 0.8333, 0.1667, 0.4918], ["N", 0.1667, 0.6667, 0.478], ["N", 0.3333, 1.0, 0.478], ["N", 0.1667, 0.1667, 0.478], ["N", 0.3333, 0.5, 0.478], ["N", 0.5, 0.8333, 0.478], ["N", 0.5, 0.3333, 0.478], ["N", 0.6667, 0.6667, 0.478], ["N", 0.8333, 1.0, 0.478], ["N", 0.6667, 0.1667, 0.478], ["N", 0.8333, 0.5, 0.478], ["N", 0.0, 0.8333, 0.478], ["N", 1.0, 0.3333, 0.478], ["Ga", 0.1667, 0.6667, 0.4359], ["Ga", 0.3333, 1.0, 0.4359], ["Ga", 0.1667, 0.1667, 0.4359], ["Ga", 0.3333, 0.5, 0.4359], ["Ga", 0.5, 0.8333, 0.4359], ["Ga", 0.5, 0.3333, 0.4359], ["Ga", 0.6667, 0.6667, 0.4359], ["Ga", 0.8333, 1.0, 0.4359], ["Ga", 0.6667, 0.1667, 0.4359], ["Ga", 0.8333, 0.5, 0.4359], ["Ga", 0.0, 0.8333, 0.4359], ["Ga", 1.0, 0.3333, 0.4359], ["N", 0.0, 0.5, 0.4221], ["N", 0.1667, 0.8333, 0.4221], ["N", 0.0, 0.0, 0.4221], ["N", 0.1667, 0.3333, 0.4221], ["N", 0.3333, 0.6667, 0.4221], ["N", 0.3333, 0.1667, 0.4221], ["N", 0.5, 0.5, 0.4221], ["N", 0.6667, 0.8333, 0.4221], ["N", 0.5, 0.0, 0.4221], ["N", 0.6667, 0.3333, 0.4221], ["N", 0.8333, 0.6667, 0.4221], ["N", 0.8333, 0.1667, 0.4221], ["Ga", 0.0, 0.5, 0.38], ["Ga", 0.1667, 0.8333, 0.38], ["Ga", 0.0, 0.0, 0.38], ["Ga", 0.1667, 0.3333, 0.38], ["Ga", 0.3333, 0.6667, 0.38], ["Ga", 0.3333, 0.1667, 0.38], ["Ga", 0.5, 0.5, 0.38], ["Ga", 0.6667, 0.8333, 0.38], ["Ga", 0.5, 0.0, 0.38], ["Ga", 0.6667, 0.3333, 0.38], ["Ga", 0.8333, 0.6667, 0.38], ["Ga", 0.8333, 0.1667, 0.38], ["N", 0.1667, 0.6667, 0.3663], ["N", 0.3333, 1.0, 0.3663], ["N", 0.1667, 0.1667, 0.3663], ["N", 0.3333, 0.5, 0.3663], ["N", 0.5, 0.8333, 0.3663], ["N", 0.5, 0.3333, 0.3663], ["N", 0.6667, 0.6667, 0.3663], ["N", 0.8333, 1.0, 0.3663], ["N", 0.6667, 0.1667, 0.3663], ["N", 0.8333, 0.5, 0.3663], ["N", 0.0, 0.8333, 0.3663], ["N", 1.0, 0.3333, 0.3663], ["H", 0.3333, 1.0, 0.3443], ["H", 0.1667, 0.1667, 0.3443], ["H", 0.3333, 0.5, 0.3443], ["H", 0.5, 0.8333, 0.3443], ["H", 0.6667, 0.6667, 0.3443], ["H", 0.6667, 0.1667, 0.3443], ["H", 0.8333, 0.5, 0.3443], ["H", 0.0, 0.8333, 0.3443], ["H", 1.0, 0.3333, 0.3443], ["Ga", 0.0033, 0.5001, 0.999], ["Ga", 0.1669, 0.8345, 0.9988], ["Ga", 0.0014, 0.003, 0.9947], ["Ga", 0.1707, 0.3321, 0.0021], ["Ga", 0.3351, 0.6665, 0.0075], ["Ga", 0.335, 0.161, 0.0014], ["Ga", 0.5041, 0.4987, 0.999], ["Ga", 0.668, 0.8286, 0.9985], ["Ga", 0.5051, 0.9971, 0.0014], ["Ga", 0.6665, 0.3324, 0.0111], ["Ga", 0.8329, 0.6622, 0.9956], ["Ga", 0.8403, 0.1754, 0.9986], ["N", 0.1675, 0.6676, 0.0137], ["N", 0.3365, 0.9964, 0.0143], ["N", 0.1671, 0.162, 0.0137], ["N", 0.3395, 0.5012, 0.0146], ["N", 0.504, 0.8304, 0.0149], ["N", 0.4985, 0.3318, 0.0154], ["N", 0.6696, 0.6627, 0.0128], ["N", 0.8342, 0.0025, 0.0114], ["N", 0.6706, 0.1664, 0.0151], ["N", 0.8367, 0.5005, 0.0139], ["N", 0.9967, 0.8327, 0.0111], ["N", 0.0062, 0.337, 0.0142], ["Ga", 0.1654, 0.6673, 0.0564], ["Ga", 0.3332, 0.9991, 0.056], ["Ga", 0.1651, 0.1643, 0.0556], ["Ga", 0.3343, 0.4989, 0.0569], ["Ga", 0.5025, 0.8341, 0.057], ["Ga", 0.4971, 0.3333, 0.0575], ["Ga", 0.6678, 0.6663, 0.0549], ["Ga", 0.8345, 0.0004, 0.0543], ["Ga", 0.6677, 0.1641, 0.0574], ["Ga", 0.8369, 0.5041, 0.0566], ["Ga", 0.9988, 0.8341, 0.054], ["Ga", 0.0002, 0.3336, 0.0559], ["N", 0.0, 0.5, 0.0696], ["N", 0.1667, 0.8333, 0.0696], ["N", 0.0, 0.0, 0.0696], ["N", 0.1667, 0.3333, 0.0696], ["N", 0.3333, 0.6667, 0.0696], ["N", 0.3333, 0.1667, 0.0696], ["N", 0.5, 0.5, 0.0696], ["N", 0.6667, 0.8333, 0.0696], ["N", 0.5, 0.0, 0.0696], ["N", 0.6667, 0.3333, 0.0696], ["N", 0.8333, 0.6667, 0.0696], ["N", 0.8333, 0.1667, 0.0696], ["Ga", 0.0, 0.5, 0.1117], ["Ga", 0.1667, 0.8333, 0.1117], ["Ga", 0.0, 0.0, 0.1117], ["Ga", 0.1667, 0.3333, 0.1117], ["Ga", 0.3333, 0.6667, 0.1117], ["Ga", 0.3333, 0.1667, 0.1117], ["Ga", 0.5, 0.5, 0.1117], ["Ga", 0.6667, 0.8333, 0.1117], ["Ga", 0.5, 0.0, 0.1117], ["Ga", 0.6667, 0.3333, 0.1117], ["Ga", 0.8333, 0.6667, 0.1117], ["Ga", 0.8333, 0.1667, 0.1117], ["N", 0.1667, 0.6667, 0.1255], ["N", 0.3333, 1.0, 0.1255], ["N", 0.1667, 0.1667, 0.1255], ["N", 0.3333, 0.5, 0.1255], ["N", 0.5, 0.8333, 0.1255], ["N", 0.5, 0.3333, 0.1255], ["N", 0.6667, 0.6667, 0.1255], ["N", 0.8333, 1.0, 0.1255], ["N", 0.6667, 0.1667, 0.1255], ["N", 0.8333, 0.5, 0.1255], ["N", 0.0, 0.8333, 0.1255], ["N", 1.0, 0.3333, 0.1255], ["Ga", 0.1667, 0.6667, 0.1676], ["Ga", 0.3333, 1.0, 0.1676], ["Ga", 0.1667, 0.1667, 0.1676], ["Ga", 0.3333, 0.5, 0.1676], ["Ga", 0.5, 0.8333, 0.1676], ["Ga", 0.5, 0.3333, 0.1676], ["Ga", 0.6667, 0.6667, 0.1676], ["Ga", 0.8333, 1.0, 0.1676], ["Ga", 0.6667, 0.1667, 0.1676], ["Ga", 0.8333, 0.5, 0.1676], ["Ga", 0.0, 0.8333, 0.1676], ["Ga", 1.0, 0.3333, 0.1676], ["N", 0.0, 0.5, 0.1814], ["N", 0.1667, 0.8333, 0.1814], ["N", 0.0, 0.0, 0.1814], ["N", 0.1667, 0.3333, 0.1814], ["N", 0.3333, 0.6667, 0.1814], ["N", 0.3333, 0.1667, 0.1814], ["N", 0.5, 0.5, 0.1814], ["N", 0.6667, 0.8333, 0.1814], ["N", 0.5, 0.0, 0.1814], ["N", 0.6667, 0.3333, 0.1814], ["N", 0.8333, 0.6667, 0.1814], ["N", 0.8333, 0.1667, 0.1814], ["Ga", 0.0, 0.5, 0.2235], ["Ga", 0.1667, 0.8333, 0.2235], ["Ga", 0.0, 0.0, 0.2235], ["Ga", 0.1667, 0.3333, 0.2235], ["Ga", 0.3333, 0.6667, 0.2235], ["Ga", 0.3333, 0.1667, 0.2235], ["Ga", 0.5, 0.5, 0.2235], ["Ga", 0.6667, 0.8333, 0.2235], ["Ga", 0.5, 0.0, 0.2235], ["Ga", 0.6667, 0.3333, 0.2235], ["Ga", 0.8333, 0.6667, 0.2235], ["Ga", 0.8333, 0.1667, 0.2235], ["N", 0.1667, 0.6667, 0.2372], ["N", 0.3333, 1.0, 0.2372], ["N", 0.1667, 0.1667, 0.2372], ["N", 0.3333, 0.5, 0.2372], ["N", 0.5, 0.8333, 0.2372], ["N", 0.5, 0.3333, 0.2372], ["N", 0.6667, 0.6667, 0.2372], ["N", 0.8333, 1.0, 0.2372], ["N", 0.6667, 0.1667, 0.2372], ["N", 0.8333, 0.5, 0.2372], ["N", 0.0, 0.8333, 0.2372], ["N", 1.0, 0.3333, 0.2372], ["H", 0.3333, 1.0, 0.2592], ["H", 0.1667, 0.1667, 0.2592], ["H", 0.3333, 0.5, 0.2592], ["H", 0.5, 0.8333, 0.2592], ["H", 0.6667, 0.6667, 0.2592], ["H", 0.6667, 0.1667, 0.2592], ["H", 0.8333, 0.5, 0.2592], ["H", 0.0, 0.8333, 0.2592], ["H", 1.0, 0.3333, 0.2592], ["Al", 0.8049, 0.1264, 0.7213], ["O", 0.8588, 0.7237, 0.7178], ["O", 0.1898, 0.5102, 0.8741], ["O", 0.6431, 0.3408, 0.6438], ["O", 0.1064, 0.9602, 0.8241], ["Al", 0.3154, 0.316, 0.7071], ["Pr", 0.8976, 0.8813, 0.872], ["O", 0.9698, 0.1285, 0.9013], ["O", 0.8496, 0.2225, 0.9602], ["O", 0.0941, 0.9494, 0.9035], ["O", 0.39, 0.41, 0.7985], ["O", 0.8306, 0.6727, 0.8938], ["Pr", 0.7943, 0.489, 0.8604], ["O", 0.0898, 0.2869, 0.7752], ["O", 0.8005, 0.1275, 0.7586], ["Pr", 0.0935, 0.4119, 0.9288], ["Pr", 0.2153, 0.4722, 0.8068], ["O", 0.4461, 0.9527, 0.8255], ["O", 0.7199, 0.8515, 0.8981], ["O", 0.5053, 0.2499, 0.7798], ["O", 0.6162, 0.3696, 0.8967], ["O", 0.0709, 0.5787, 0.6967], ["Pr", 0.2652, 0.9454, 0.8548], ["Pr", 0.2487, 0.8188, 0.7745], ["O", 0.9623, 0.0011, 0.779], ["Al", 0.5357, 0.3897, 0.6629], ["O", 0.3648, 0.5945, 0.7641], ["Pr", 0.1515, 0.4888, 0.7335], ["O", 0.3533, 0.173, 0.962], ["O", 0.2437, 0.0176, 0.7525], ["O", 0.0268, 0.0318, 0.6436], ["Al", 0.334, 0.3135, 0.9489], ["Pr", 0.9483, 0.2566, 0.8589], ["Pr", 0.027, 0.9447, 0.732], ["O", 0.45, 0.2922, 0.6936], ["Al", 0.0834, 0.0859, 0.9216], ["O", 0.8161, 0.6197, 0.9569], ["Pr", 0.3685, 0.3454, 0.8696], ["O", 0.8497, 0.1361, 0.817], ["O", 0.566, 0.6007, 0.7327], ["Al", 0.691, 0.5684, 0.7183], ["O", 0.4798, 0.7438, 0.6874], ["Al", 0.4615, 0.499, 0.7633], ["O", 0.0776, 0.5626, 0.7705], ["O", 0.6332, 0.1412, 0.9162], ["Al", 0.3365, 0.6439, 0.8946], ["O", 0.4261, 0.5521, 0.9005], ["O", 0.814, 0.7708, 0.8237], ["Al", 0.5421, 0.3788, 0.8098], ["Al", 0.5857, 0.2002, 0.8857], ["Al", 0.1254, 0.6021, 0.8539], ["O", 0.9885, 0.4397, 0.6428], ["Al", 0.9602, 0.8689, 0.8015], ["O", 0.6322, 0.0802, 0.7099], ["Pr", 0.7414, 0.0114, 0.9328], ["O", 0.4921, 0.4598, 0.96], ["O", 0.4032, 0.0988, 0.8876], ["O", 0.2391, 0.6554, 0.9235], ["O", 0.4325, 0.9423, 0.6421], ["O", 0.2056, 0.3474, 0.9636], ["Al", 0.6321, 0.6509, 0.8185], ["O", 0.7221, 0.4336, 0.7306], ["Pr", 0.4927, 0.1682, 0.7359], ["Pr", 0.2488, 0.7748, 0.6799], ["Pr", 0.8474, 0.8002, 0.6698], ["O", 0.9089, 0.431, 0.9044], ["Pr", 0.0283, 0.7015, 0.9234], ["O", 0.9997, 0.0298, 0.9556], ["Pr", 0.6304, 0.9753, 0.6663], ["O", 0.3214, 0.1757, 0.6431], ["O", 0.9025, 0.6672, 0.641], ["O", 0.0811, 0.7157, 0.87], ["Pr", 0.7519, 0.3615, 0.9404], ["O", 0.5861, 0.505, 0.8415], ["O", 0.9293, 0.2881, 0.7049], ["O", 0.8267, 0.1472, 0.6419], ["O", 0.7189, 0.3979, 0.8117], ["O", 0.1593, 0.1648, 0.6947], ["O", 0.658, 0.8055, 0.9598], ["Pr", 0.8525, 0.4595, 0.6785], ["O", 0.2497, 0.6943, 0.8256], ["Pr", 0.8499, 0.5333, 0.7734], ["O", 0.2484, 0.2451, 0.916], ["Pr", 0.0365, 0.2677, 0.6654], ["O", 0.4688, 0.4898, 0.6442], ["Al", 0.9254, 0.1409, 0.7835], ["O", 0.4067, 0.798, 0.8746], ["O", 0.2873, 0.4453, 0.6899], ["Pr", 0.3745, 0.9975, 0.9343], ["O", 0.1645, 0.2813, 0.8391], ["O", 0.7005, 0.2239, 0.8575], ["O", 0.5328, 0.9958, 0.9635], ["O", 0.8292, 0.9923, 0.7046], ["O", 0.5239, 0.7222, 0.8225], ["Al", 0.4052, 0.5861, 0.667], ["Pr", 0.6428, 0.6422, 0.9244], ["O", 0.6864, 0.8212, 0.6415], ["Pr", 0.6339, 0.1428, 0.8068], ["O", 0.2978, 0.7582, 0.7284], ["Al", 0.1795, 0.0697, 0.6653], ["O", 0.9975, 0.5087, 0.9601], ["O", 0.412, 0.2229, 0.8323], ["O", 0.6301, 0.5624, 0.7854], ["O", 0.1308, 0.9101, 0.6821], ["O", 0.3428, 0.3356, 0.7438], ["O", 0.1763, 0.8464, 0.96], ["O", 0.6747, 0.5433, 0.6806], ["Al", 0.4316, 0.7946, 0.8375], ["O", 0.9976, 0.776, 0.7759], ["Pr", 0.5265, 0.8064, 0.7382], ["Pr", 0.2434, 0.1745, 0.7926], ["O", 0.3023, 0.6215, 0.6432], ["O", 0.485, 0.9707, 0.7647], ["O", 0.9864, 0.4617, 0.8363]]}, "structure_after_r2scan": {"lattice_angstrom": [[9.567, 5.524, 0.0], [-9.567, 5.524, 0.0], [0.0, 0.0, 46.492]], "sites_fractional": [["Ga", 0.9934, 0.4911, 0.6073], ["Ga", 0.1601, 0.832, 0.5973], ["Ga", 0.9991, 0.008, 0.6043], ["Ga", 0.1656, 0.3351, 0.5948], ["Ga", 0.3294, 0.6678, 0.6053], ["Ga", 0.3311, 0.1687, 0.6047], ["Ga", 0.4953, 0.5012, 0.605], ["Ga", 0.6689, 0.8302, 0.6041], ["Ga", 0.4881, 0.9937, 0.6053], ["Ga", 0.6595, 0.333, 0.6055], ["Ga", 0.8382, 0.6597, 0.6045], ["Ga", 0.8252, 0.1627, 0.6036], ["N", 0.1597, 0.663, 0.5909], ["N", 0.3274, 0.0006, 0.5893], ["N", 0.166, 0.1677, 0.5886], ["N", 0.3327, 0.5038, 0.5892], ["N", 0.4987, 0.8305, 0.5906], ["N", 0.4946, 0.3349, 0.5902], ["N", 0.668, 0.6612, 0.5909], ["N", 0.8318, 0.9994, 0.5892], ["N", 0.6567, 0.1639, 0.591], ["N", 0.8314, 0.4923, 0.5899], ["N", 0.9962, 0.8383, 0.5896], ["N", 0.9952, 0.3291, 0.5889], ["Ga", 0.1655, 0.6641, 0.548], ["Ga", 0.3346, 0.0016, 0.5473], ["Ga", 0.1667, 0.1646, 0.5468], ["Ga", 0.3361, 0.5028, 0.547], ["Ga", 0.5006, 0.8336, 0.5486], ["Ga", 0.5001, 0.3341, 0.5484], ["Ga", 0.6672, 0.6659, 0.5486], ["Ga", 0.833, 0.9998, 0.5479], ["Ga", 0.6648, 0.1667, 0.5488], ["Ga", 0.8328, 0.4984, 0.5485], ["Ga", 0.9976, 0.8339, 0.5473], ["Ga", 0.9969, 0.3327, 0.547], ["N", 0.0, 0.5, 0.5339], ["N", 0.1667, 0.8333, 0.5339], ["N", 0.0, 0.0, 0.5339], ["N", 0.1667, 0.3333, 0.5339], ["N", 0.3333, 0.6667, 0.5339], ["N", 0.3333, 0.1667, 0.5339], ["N", 0.5, 0.5, 0.5339], ["N", 0.6667, 0.8333, 0.5339], ["N", 0.5, 0.0, 0.5339], ["N", 0.6667, 0.3333, 0.5339], ["N", 0.8333, 0.6667, 0.5339], ["N", 0.8333, 0.1667, 0.5339], ["Ga", 0.0, 0.5, 0.4918], ["Ga", 0.1667, 0.8333, 0.4918], ["Ga", 0.0, 0.0, 0.4918], ["Ga", 0.1667, 0.3333, 0.4918], ["Ga", 0.3333, 0.6667, 0.4918], ["Ga", 0.3333, 0.1667, 0.4918], ["Ga", 0.5, 0.5, 0.4918], ["Ga", 0.6667, 0.8333, 0.4918], ["Ga", 0.5, 0.0, 0.4918], ["Ga", 0.6667, 0.3333, 0.4918], ["Ga", 0.8333, 0.6667, 0.4918], ["Ga", 0.8333, 0.1667, 0.4918], ["N", 0.1667, 0.6667, 0.478], ["N", 0.3333, 1.0, 0.478], ["N", 0.1667, 0.1667, 0.478], ["N", 0.3333, 0.5, 0.478], ["N", 0.5, 0.8333, 0.478], ["N", 0.5, 0.3333, 0.478], ["N", 0.6667, 0.6667, 0.478], ["N", 0.8333, 1.0, 0.478], ["N", 0.6667, 0.1667, 0.478], ["N", 0.8333, 0.5, 0.478], ["N", 0.0, 0.8333, 0.478], ["N", 1.0, 0.3333, 0.478], ["Ga", 0.1667, 0.6667, 0.4359], ["Ga", 0.3333, 1.0, 0.4359], ["Ga", 0.1667, 0.1667, 0.4359], ["Ga", 0.3333, 0.5, 0.4359], ["Ga", 0.5, 0.8333, 0.4359], ["Ga", 0.5, 0.3333, 0.4359], ["Ga", 0.6667, 0.6667, 0.4359], ["Ga", 0.8333, 1.0, 0.4359], ["Ga", 0.6667, 0.1667, 0.4359], ["Ga", 0.8333, 0.5, 0.4359], ["Ga", 0.0, 0.8333, 0.4359], ["Ga", 1.0, 0.3333, 0.4359], ["N", 0.0, 0.5, 0.4221], ["N", 0.1667, 0.8333, 0.4221], ["N", 0.0, 0.0, 0.4221], ["N", 0.1667, 0.3333, 0.4221], ["N", 0.3333, 0.6667, 0.4221], ["N", 0.3333, 0.1667, 0.4221], ["N", 0.5, 0.5, 0.4221], ["N", 0.6667, 0.8333, 0.4221], ["N", 0.5, 0.0, 0.4221], ["N", 0.6667, 0.3333, 0.4221], ["N", 0.8333, 0.6667, 0.4221], ["N", 0.8333, 0.1667, 0.4221], ["Ga", 0.0, 0.5, 0.38], ["Ga", 0.1667, 0.8333, 0.38], ["Ga", 0.0, 0.0, 0.38], ["Ga", 0.1667, 0.3333, 0.38], ["Ga", 0.3333, 0.6667, 0.38], ["Ga", 0.3333, 0.1667, 0.38], ["Ga", 0.5, 0.5, 0.38], ["Ga", 0.6667, 0.8333, 0.38], ["Ga", 0.5, 0.0, 0.38], ["Ga", 0.6667, 0.3333, 0.38], ["Ga", 0.8333, 0.6667, 0.38], ["Ga", 0.8333, 0.1667, 0.38], ["N", 0.1667, 0.6667, 0.3663], ["N", 0.3333, 1.0, 0.3663], ["N", 0.1667, 0.1667, 0.3663], ["N", 0.3333, 0.5, 0.3663], ["N", 0.5, 0.8333, 0.3663], ["N", 0.5, 0.3333, 0.3663], ["N", 0.6667, 0.6667, 0.3663], ["N", 0.8333, 1.0, 0.3663], ["N", 0.6667, 0.1667, 0.3663], ["N", 0.8333, 0.5, 0.3663], ["N", 0.0, 0.8333, 0.3663], ["N", 1.0, 0.3333, 0.3663], ["H", 0.3333, 1.0, 0.3443], ["H", 0.1667, 0.1667, 0.3443], ["H", 0.3333, 0.5, 0.3443], ["H", 0.5, 0.8333, 0.3443], ["H", 0.6667, 0.6667, 0.3443], ["H", 0.6667, 0.1667, 0.3443], ["H", 0.8333, 0.5, 0.3443], ["H", 0.0, 0.8333, 0.3443], ["H", 1.0, 0.3333, 0.3443], ["Ga", 0.008, 0.5029, 0.9981], ["Ga", 0.1681, 0.8388, 0.998], ["Ga", 0.0027, 0.0074, 0.9938], ["Ga", 0.1713, 0.3346, 0.001], ["Ga", 0.3372, 0.6692, 0.0072], ["Ga", 0.3356, 0.1632, 0.9994], ["Ga", 0.505, 0.5012, 0.9986], ["Ga", 0.6709, 0.8314, 0.9984], ["Ga", 0.5065, 0.9986, 0.0008], ["Ga", 0.6674, 0.3331, 0.0097], ["Ga", 0.8346, 0.6644, 0.9952], ["Ga", 0.8411, 0.1778, 0.9992], ["N", 0.1701, 0.672, 0.0136], ["N", 0.3385, 0.0002, 0.0137], ["N", 0.169, 0.1651, 0.013], ["N", 0.3404, 0.5032, 0.0145], ["N", 0.5063, 0.8324, 0.015], ["N", 0.4997, 0.3333, 0.0147], ["N", 0.6711, 0.6641, 0.0129], ["N", 0.8366, 0.0053, 0.0118], ["N", 0.6702, 0.1673, 0.0154], ["N", 0.8388, 0.5012, 0.0132], ["N", 0.9973, 0.8357, 0.0109], ["N", 0.0087, 0.3402, 0.0143], ["Ga", 0.1656, 0.6679, 0.056], ["Ga", 0.3335, 0.9999, 0.0553], ["Ga", 0.1654, 0.1646, 0.0549], ["Ga", 0.3343, 0.4989, 0.0565], ["Ga", 0.5028, 0.8344, 0.0567], ["Ga", 0.4971, 0.3331, 0.0567], ["Ga", 0.6679, 0.6664, 0.0546], ["Ga", 0.835, 0.0008, 0.0541], ["Ga", 0.6674, 0.1646, 0.057], ["Ga", 0.8369, 0.5038, 0.0559], ["Ga", 0.9986, 0.8346, 0.0536], ["Ga", 0.001, 0.3342, 0.0556], ["N", 0.0, 0.5, 0.0696], ["N", 0.1667, 0.8333, 0.0696], ["N", 0.0, 0.0, 0.0696], ["N", 0.1667, 0.3333, 0.0696], ["N", 0.3333, 0.6667, 0.0696], ["N", 0.3333, 0.1667, 0.0696], ["N", 0.5, 0.5, 0.0696], ["N", 0.6667, 0.8333, 0.0696], ["N", 0.5, 0.0, 0.0696], ["N", 0.6667, 0.3333, 0.0696], ["N", 0.8333, 0.6667, 0.0696], ["N", 0.8333, 0.1667, 0.0696], ["Ga", 0.0, 0.5, 0.1117], ["Ga", 0.1667, 0.8333, 0.1117], ["Ga", 0.0, 0.0, 0.1117], ["Ga", 0.1667, 0.3333, 0.1117], ["Ga", 0.3333, 0.6667, 0.1117], ["Ga", 0.3333, 0.1667, 0.1117], ["Ga", 0.5, 0.5, 0.1117], ["Ga", 0.6667, 0.8333, 0.1117], ["Ga", 0.5, 0.0, 0.1117], ["Ga", 0.6667, 0.3333, 0.1117], ["Ga", 0.8333, 0.6667, 0.1117], ["Ga", 0.8333, 0.1667, 0.1117], ["N", 0.1667, 0.6667, 0.1255], ["N", 0.3333, 1.0, 0.1255], ["N", 0.1667, 0.1667, 0.1255], ["N", 0.3333, 0.5, 0.1255], ["N", 0.5, 0.8333, 0.1255], ["N", 0.5, 0.3333, 0.1255], ["N", 0.6667, 0.6667, 0.1255], ["N", 0.8333, 1.0, 0.1255], ["N", 0.6667, 0.1667, 0.1255], ["N", 0.8333, 0.5, 0.1255], ["N", 0.0, 0.8333, 0.1255], ["N", 1.0, 0.3333, 0.1255], ["Ga", 0.1667, 0.6667, 0.1676], ["Ga", 0.3333, 1.0, 0.1676], ["Ga", 0.1667, 0.1667, 0.1676], ["Ga", 0.3333, 0.5, 0.1676], ["Ga", 0.5, 0.8333, 0.1676], ["Ga", 0.5, 0.3333, 0.1676], ["Ga", 0.6667, 0.6667, 0.1676], ["Ga", 0.8333, 1.0, 0.1676], ["Ga", 0.6667, 0.1667, 0.1676], ["Ga", 0.8333, 0.5, 0.1676], ["Ga", 0.0, 0.8333, 0.1676], ["Ga", 1.0, 0.3333, 0.1676], ["N", 0.0, 0.5, 0.1814], ["N", 0.1667, 0.8333, 0.1814], ["N", 0.0, 0.0, 0.1814], ["N", 0.1667, 0.3333, 0.1814], ["N", 0.3333, 0.6667, 0.1814], ["N", 0.3333, 0.1667, 0.1814], ["N", 0.5, 0.5, 0.1814], ["N", 0.6667, 0.8333, 0.1814], ["N", 0.5, 0.0, 0.1814], ["N", 0.6667, 0.3333, 0.1814], ["N", 0.8333, 0.6667, 0.1814], ["N", 0.8333, 0.1667, 0.1814], ["Ga", 0.0, 0.5, 0.2235], ["Ga", 0.1667, 0.8333, 0.2235], ["Ga", 0.0, 0.0, 0.2235], ["Ga", 0.1667, 0.3333, 0.2235], ["Ga", 0.3333, 0.6667, 0.2235], ["Ga", 0.3333, 0.1667, 0.2235], ["Ga", 0.5, 0.5, 0.2235], ["Ga", 0.6667, 0.8333, 0.2235], ["Ga", 0.5, 0.0, 0.2235], ["Ga", 0.6667, 0.3333, 0.2235], ["Ga", 0.8333, 0.6667, 0.2235], ["Ga", 0.8333, 0.1667, 0.2235], ["N", 0.1667, 0.6667, 0.2372], ["N", 0.3333, 1.0, 0.2372], ["N", 0.1667, 0.1667, 0.2372], ["N", 0.3333, 0.5, 0.2372], ["N", 0.5, 0.8333, 0.2372], ["N", 0.5, 0.3333, 0.2372], ["N", 0.6667, 0.6667, 0.2372], ["N", 0.8333, 1.0, 0.2372], ["N", 0.6667, 0.1667, 0.2372], ["N", 0.8333, 0.5, 0.2372], ["N", 0.0, 0.8333, 0.2372], ["N", 1.0, 0.3333, 0.2372], ["H", 0.3333, 1.0, 0.2592], ["H", 0.1667, 0.1667, 0.2592], ["H", 0.3333, 0.5, 0.2592], ["H", 0.5, 0.8333, 0.2592], ["H", 0.6667, 0.6667, 0.2592], ["H", 0.6667, 0.1667, 0.2592], ["H", 0.8333, 0.5, 0.2592], ["H", 0.0, 0.8333, 0.2592], ["H", 1.0, 0.3333, 0.2592], ["Al", 0.7941, 0.1524, 0.7221], ["O", 0.8475, 0.7585, 0.7178], ["O", 0.2165, 0.5534, 0.8738], ["O", 0.6426, 0.3583, 0.6439], ["O", 0.1081, 0.9875, 0.8233], ["Al", 0.3125, 0.3334, 0.7081], ["Pr", 0.8922, 0.8973, 0.8728], ["O", 0.9618, 0.1323, 0.8998], ["O", 0.8456, 0.2296, 0.9621], ["O", 0.0957, 0.9673, 0.9029], ["O", 0.3818, 0.4384, 0.7997], ["O", 0.8352, 0.6903, 0.8941], ["Pr", 0.7942, 0.5077, 0.8606], ["O", 0.079, 0.3129, 0.7729], ["O", 0.7859, 0.1437, 0.7592], ["Pr", 0.14, 0.4638, 0.9263], ["Pr", 0.1961, 0.494, 0.8054], ["O", 0.4351, 0.9823, 0.8244], ["O", 0.7071, 0.8555, 0.8987], ["O", 0.5009, 0.2762, 0.7816], ["O", 0.6361, 0.3941, 0.8997], ["O", 0.0624, 0.6062, 0.6965], ["Pr", 0.267, 0.9804, 0.8555], ["Pr", 0.2386, 0.8436, 0.7759], ["O", 0.9625, 0.0321, 0.7794], ["Al", 0.5403, 0.4098, 0.6641], ["O", 0.3535, 0.613, 0.7637], ["Pr", 0.1396, 0.5149, 0.7333], ["O", 0.3513, 0.1783, 0.96], ["O", 0.2404, 0.0433, 0.7532], ["O", 0.0255, 0.0418, 0.6439], ["Al", 0.3363, 0.3228, 0.9474], ["Pr", 0.9356, 0.2734, 0.86], ["Pr", 0.0224, 0.9727, 0.733], ["O", 0.4495, 0.3136, 0.6944], ["Al", 0.0842, 0.1038, 0.9206], ["O", 0.8204, 0.6217, 0.9566], ["Pr", 0.3513, 0.3834, 0.867], ["O", 0.8447, 0.1663, 0.8165], ["O", 0.5577, 0.6167, 0.733], ["Al", 0.6889, 0.5939, 0.7185], ["O", 0.4685, 0.7521, 0.6887], ["Al", 0.4534, 0.52, 0.7638], ["O", 0.0693, 0.5871, 0.772], ["O", 0.6433, 0.1555, 0.9163], ["Al", 0.3626, 0.6924, 0.8938], ["O", 0.4191, 0.5761, 0.9052], ["O", 0.815, 0.799, 0.8242], ["Al", 0.5366, 0.4071, 0.811], ["Al", 0.5886, 0.2213, 0.8878], ["Al", 0.1336, 0.6315, 0.8546], ["O", 0.9842, 0.4337, 0.644], ["Al", 0.9593, 0.8986, 0.8017], ["O", 0.6208, 0.091, 0.7098], ["Pr", 0.7455, 0.0216, 0.9334], ["O", 0.4934, 0.4682, 0.9597], ["O", 0.4079, 0.1194, 0.8903], ["O", 0.2675, 0.7164, 0.9222], ["O", 0.4391, 0.9553, 0.6429], ["O", 0.2093, 0.3598, 0.9629], ["Al", 0.6315, 0.6816, 0.8187], ["O", 0.7274, 0.4648, 0.7313], ["Pr", 0.4804, 0.1824, 0.7379], ["Pr", 0.25, 0.7933, 0.6803], ["Pr", 0.861, 0.8091, 0.6688], ["O", 0.9383, 0.4523, 0.9025], ["Pr", 0.0326, 0.7265, 0.9222], ["O", 0.0005, 0.0451, 0.9552], ["Pr", 0.6283, 0.9753, 0.668], ["O", 0.32, 0.1783, 0.6431], ["O", 0.9095, 0.6701, 0.6406], ["O", 0.0925, 0.7465, 0.8708], ["Pr", 0.7806, 0.3804, 0.9388], ["O", 0.5817, 0.5365, 0.8428], ["O", 0.9169, 0.3187, 0.7075], ["O", 0.8145, 0.1444, 0.6421], ["O", 0.7143, 0.4255, 0.813], ["O", 0.1609, 0.176, 0.6954], ["O", 0.6705, 0.8135, 0.9601], ["Pr", 0.849, 0.4685, 0.6793], ["O", 0.2506, 0.721, 0.825], ["Pr", 0.843, 0.5616, 0.7743], ["O", 0.2449, 0.269, 0.9143], ["Pr", 0.012, 0.2541, 0.6704], ["O", 0.464, 0.5004, 0.6453], ["Al", 0.9183, 0.1672, 0.7831], ["O", 0.4265, 0.8403, 0.8728], ["O", 0.2733, 0.4548, 0.6908], ["Pr", 0.3792, 0.9916, 0.9327], ["O", 0.1515, 0.3084, 0.8392], ["O", 0.6969, 0.2485, 0.8579], ["O", 0.5352, 0.9913, 0.9632], ["O", 0.8485, 0.0457, 0.7025], ["O", 0.5331, 0.7644, 0.8204], ["Al", 0.3939, 0.5942, 0.668], ["Pr", 0.6456, 0.6488, 0.9244], ["O", 0.69, 0.8257, 0.6427], ["Pr", 0.6301, 0.1711, 0.807], ["O", 0.2888, 0.781, 0.7291], ["Al", 0.1793, 0.0821, 0.6657], ["O", 0.0216, 0.5264, 0.9594], ["O", 0.4028, 0.253, 0.8339], ["O", 0.6235, 0.5871, 0.7863], ["O", 0.1266, 0.9215, 0.6821], ["O", 0.3387, 0.3522, 0.7449], ["O", 0.1748, 0.8655, 0.9599], ["O", 0.6812, 0.5629, 0.6808], ["Al", 0.4334, 0.8286, 0.8353], ["O", 0.9905, 0.8042, 0.7753], ["Pr", 0.5098, 0.8227, 0.7397], ["Pr", 0.2401, 0.2019, 0.7927], ["O", 0.3013, 0.6385, 0.6436], ["O", 0.4784, 0.995, 0.7652], ["O", 0.9924, 0.4879, 0.8383]]}, "definitions": "The barrier for holes is the channel's valence edge less the insulator's, and that for electrons is the insulator's conduction edge less the channel's. By our own rule, the glass's valence edge passes over one filled level for every 20 anions, which in oxides usually puts it 0.2 to 0.7 eV under the highest, and with nitrogen can put it further. Its conduction edge passes over up to as many empty levels that are spread over fewer than ten atoms.", "run_times": ["r²SCAN and HSE06 on the channel's crystal in our DFT code (4 atoms): 11 s on 16 vCPUs (Intel Xeon).", "melt, quench and vibrations of the glass with PET-MAD, 6 runs (100 atoms): 1,958 to 5,308 s each on 4 vCPUs (AMD EPYC).", "r²SCAN relaxation of the glass in our DFT code, 6 runs (100 atoms): 185 to 759 s each on 16 vCPUs (AMD EPYC, Intel Xeon).", "levels of the glass in our DFT code, once with HSE06 and twice with dielectric-dependent PBE0, 6 runs (100 atoms): 222 to 476 s each on 16 vCPUs (AMD EPYC, Intel Xeon).", "melt and quench of the insulator on the channel with PET-MAD, 10 runs (282 atoms): 1,151 to 1,733 s each on 16 vCPUs (AMD EPYC).", "r²SCAN relaxation of the stack in our DFT code, 10 runs (372 atoms): 466 to 1,408 s each on 16 vCPUs (AMD EPYC, Intel Xeon)."]}